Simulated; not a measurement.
{"material": "β-Al₁.₂₅In₀.₅Ga₀.₂₅O₃/β-In₀.₂₅Ga₁.₇₅O₃ on β-In₀.₂₅Ga₁.₇₅O₃(−201)", "family": "junctions of β-Ga₂O₃'s alloys", "design": {"substrate": "beta-In0.25Ga1.75O3", "face": "-201", "first": "beta-Al1.25In0.5Ga0.25O3", "second": "beta-In0.25Ga1.75O3"}, "junction": "β-Al₁.₂₅In₀.₅Ga₀.₂₅O₃/β-In₀.₂₅Ga₁.₇₅O₃ on β-In₀.₂₅Ga₁.₇₅O₃(−201)", "structure": "β-gallia", "substrate": "β-In₀.₂₅Ga₁.₇₅O₃", "face": "(−201)", "method": {"program": "dft", "version": "0.2.0 for most permittivities and relaxations of superlattices", "settings": "PAW at 520 eV. Each layer is relaxed in r²SCAN as a strained bulk crystal. Its band edges are those of a dielectric-dependent hybrid, which is PBE0 with its share of exact exchange set once to the inverse of the layer's electronic permittivity in r²SCAN. r²SCAN adds the shifts from a finer k-mesh and from spin–orbit coupling. The potentials at the atoms of an r²SCAN superlattice line up the two layers, whose middles are held while the interfaces relax, and the barriers are the mean of its two interfaces'."}, "check_against_measurements": {"summary": "The barrier for electrons was compared with 10 measured junctions of β-(Al,Ga)₂O₃ on β-Ga₂O₃ (Bhuiyan et al., 2020, 2021 and 2023; Wakabayashi et al., 2018), each a valence offset from photoemission plus measured gaps, with up to 52% Al, which was rounded to eighths. Its mean error was 0.07 eV in a value and 0.12 eV in a change between two junctions, but nine of the ten come from one laboratory and are uncertain by 0.15 to 0.2 eV, and four are on (100), which isn't offered here since its calculated value depends by up to 0.2 eV on where the alloy's cell is cut. The barrier for holes, on which the type of alignment rests, failed its check, and the face's effect, alloys with In or more Al, other substrates and the gaps are unchecked.", "properties": {"barrier for electrons": {"bar": "met", "least_change_taken_as_resolved": "0.2 eV"}}, "failed": {"barrier for holes": "an error in a change of 0.133 eV, against a bar of 0.06 and 0.125 for predicting no change"}}, "warnings": "An alloy is one small ordered cell, the interfaces are undoped, and the atoms don't vibrate. Whether a layer could be grown, or would relax its strain, separate or take another structure, is untested.", "definitions": "The barrier for electrons is the second layer's conduction edge less the first's, and that for holes is the first's valence edge less the second's. Of the four methods, the last is the result, and the only one that the check against measurements speaks of. The substrate only sets the lattice in the plane. Strain is positive under tension, against a lattice that in an alloy is interpolated linearly between calculated ones.", "barriers_from_the_first_layer_into_the_second_eV": {"r²SCAN": {"electrons": -0.646, "holes": 0.177}, "HSE06": {"electrons": -0.557, "holes": 0.149}, "dielectric-dependent hybrid": {"electrons": -0.688, "holes": -0.115}, "that hybrid with spin–orbit coupling": {"electrons": -0.688, "holes": -0.115}}, "calculated_alignment": "straddling (type I)", "layers": [{"material": "β-Al₁.₂₅In₀.₅Ga₀.₂₅O₃", "is_an_ordered_model_of_an_alloy": true, "strains_along_the_cell_vectors_in_the_plane_percent": [0.57, 1.11], "principal_strains_in_the_plane_percent": [0.57, 1.11], "strain_along_the_growth_percent": -0.46, "mean_bonds_A": {"In–O": 2.144, "Al–O": 1.98, "Al–O in tetrahedra": 1.787, "Ga–O in tetrahedra": 1.829}, "electronic_permittivity_r2scan": 3.33, "share_of_exact_exchange": 0.3, "orbitals_of_the_edges_r2scan": {"valence": {"O 2p": 0.969, "Al 3p": 0.02}, "conduction": {"O 2s": 0.272, "O 2p": 0.111, "In 5s": 0.27, "In 5p": 0.02, "Al 3s": 0.175, "Al 3p": 0.009, "Ga 4s": 0.142}}, "gap_eV": {"r²SCAN": 3.251, "HSE06": 4.322, "dielectric-dependent hybrid": 5.559, "that hybrid with spin–orbit coupling": 5.56}, "structure_before_relaxing_A": {"symbols": ["O", "O", "O", "O", "O", "O", "O", "O", "O", "O", "O", "O", "In", "Al", "In", "Al", "Al", "Al", "Al", "Ga"], "cell": [[14.995654, 0.0, 0.0], [0.0, 3.086, 0.0], [3.410853, 0.0, 4.650156]], "positions": [[3.334403, 0.0, 1.009084], [10.83223, 1.543, 1.009084], [13.271759, 0.0, 1.023034], [5.773932, 1.543, 1.023034], [8.34172, 0.0, 1.232291], [15.839547, 1.543, 1.232291], [10.064787, 0.0, 3.417865], [2.56696, 1.543, 3.417865], [5.134749, 0.0, 3.627122], [12.632575, 1.543, 3.627122], [15.072104, 0.0, 3.641072], [7.574277, 1.543, 3.641072], [5.118987, 0.0, 0.027901], [12.616814, 1.543, 0.027901], [13.28752, 0.0, 4.622255], [5.789693, 1.543, 4.622255], [14.959223, 0.0, 1.79031], [7.461397, 1.543, 1.79031], [3.447284, 0.0, 2.859846], [10.945111, 1.543, 2.859846]]}, "structure_after_relaxing_A": {"symbols": ["O", "O", "O", "O", "O", "O", "O", "O", "O", "O", "O", "O", "In", "Al", "In", "Al", "Al", "Al", "Al", "Ga"], "cell": [[14.995654, 0.0, 0.0], [0.0, 3.086, 0.0], [3.481374, 0.0, 4.652009]], "positions": [[3.142033, -0.0, 1.099389], [11.150054, 1.543, 1.001883], [13.490761, 0.0, 0.898264], [5.839059, 1.543, 1.112277], [8.206561, -0.0, 1.367981], [15.802746, 1.543, 1.243858], [10.180829, 0.0, 3.305724], [2.678936, 1.543, 3.395482], [4.987183, -0.0, 3.74044], [12.719972, 1.543, 3.53993], [15.339044, 0.0, 3.548273], [7.333381, 1.543, 3.611368], [5.007167, -0.0, -0.000201], [12.811352, 1.543, -0.035211], [13.459614, 0.0, 4.700338], [5.666444, 1.543, 4.662001], [15.066105, -0.0, 1.75174], [7.412211, 1.543, 1.830253], [3.407589, -0.0, 2.898583], [11.069231, 1.543, 2.847713]]}}, {"material": "β-In₀.₂₅Ga₁.₇₅O₃", "is_an_ordered_model_of_an_alloy": true, "strains_along_the_cell_vectors_in_the_plane_percent": [0.0, 0.0], "principal_strains_in_the_plane_percent": [-0.0, 0.0], "strain_along_the_growth_percent": 0.03, "mean_bonds_A": {"In–O": 2.142, "Ga–O": 2.011, "Ga–O in tetrahedra": 1.848}, "electronic_permittivity_r2scan": 3.82, "share_of_exact_exchange": 0.262, "orbitals_of_the_edges_r2scan": {"valence": {"O 2p": 0.982, "Ga 4p": 0.007, "Ga 3d": 0.006}, "conduction": {"O 2s": 0.308, "O 2p": 0.014, "In 5s": 0.106, "Ga 4s": 0.559, "Ga 4p": 0.011}}, "gap_eV": {"r²SCAN": 2.783, "HSE06": 3.915, "dielectric-dependent hybrid": 4.756, "that hybrid with spin–orbit coupling": 4.757}, "structure_before_relaxing_A": {"symbols": ["O", "O", "O", "O", "O", "O", "O", "O", "O", "O", "O", "O", "In", "Ga", "Ga", "Ga", "Ga", "Ga", "Ga", "Ga"], "cell": [[14.995654, 0.0, 0.0], [0.0, 3.086, 0.0], [3.46135, 0.0, 4.729733]], "positions": [[3.345361, 0.0, 1.026352], [10.843188, 1.543, 1.026352], [13.282868, 0.0, 1.040541], [5.785041, 1.543, 1.040541], [8.355102, 0.0, 1.253379], [15.852929, 1.543, 1.253379], [10.101902, 0.0, 3.476354], [2.604075, 1.543, 3.476354], [5.174136, 0.0, 3.689192], [12.671963, 1.543, 3.689192], [15.111643, 0.0, 3.703381], [7.613816, 1.543, 3.703381], [5.11929, 0.0, 0.028378], [12.617117, 1.543, 0.028378], [13.337713, 0.0, 4.701355], [5.839886, 1.543, 4.701355], [14.978665, 0.0, 1.820947], [7.480838, 1.543, 1.820947], [3.478339, 0.0, 2.908786], [10.976166, 1.543, 2.908786]]}, "structure_after_relaxing_A": {"symbols": ["O", "O", "O", "O", "O", "O", "O", "O", "O", "O", "O", "O", "In", "Ga", "Ga", "Ga", "Ga", "Ga", "Ga", "Ga"], "cell": [[14.995654, 0.0, 0.0], [0.0, 3.086, 0.0], [3.481851, 0.0, 4.731256]], "positions": [[3.206685, -0.0, 1.059394], [10.903146, 1.543, 0.997963], [13.280183, -0.0, 1.02944], [5.880425, 1.543, 1.167697], [8.443379, 0.0, 1.260191], [15.778235, 1.543, 1.264427], [10.295207, 0.0, 3.406928], [2.577216, 1.543, 3.489884], [5.056504, -0.0, 3.746156], [12.752542, 1.543, 3.714278], [15.132689, -0.0, 3.696684], [7.507068, 1.543, 3.657412], [5.129507, -0.0, -0.009239], [12.626587, 1.543, 0.000212], [13.410438, 0.0, 4.715072], [5.731563, 1.543, 4.720733], [14.944267, -0.0, 1.82943], [7.576245, 1.543, 1.7968], [3.408294, -0.0, 2.919248], [11.134867, 1.543, 2.84985]]}}], "superlattice": {"thicknesses_A": {"β-Al₁.₂₅In₀.₅Ga₀.₂₅O₃": 14.0, "β-In₀.₂₅Ga₁.₇₅O₃": 14.2}, "atoms_held": [1, 4, 7, 10, 13, 16, 19, 22, 25, 28, 31, 34, 37, 40, 43, 46, 49, 52, 55, 58, 61, 64, 67, 70, 73, 76, 79, 82, 85, 88, 91, 94, 97, 100, 103, 106, 109, 112, 115, 118], "structure_before_relaxing_A": {"symbols": ["O", "O", "O", "O", "O", "O", "O", "O", "O", "O", "O", "O", "O", "O", "O", "O", "O", "O", "O", "O", "O", "O", "O", "O", "O", "O", "O", "O", "O", "O", "O", "O", "O", "O", "O", "O", "In", "In", "In", "Al", "Al", "Al", "In", "In", "In", "Al", "Al", "Al", "Al", "Al", "Al", "Al", "Al", "Al", "Al", "Al", "Al", "Ga", "Ga", "Ga", "O", "O", "O", "O", "O", "O", "O", "O", "O", "O", "O", "O", "O", "O", "O", "O", "O", "O", "O", "O", "O", "O", "O", "O", "O", "O", "O", "O", "O", "O", "O", "O", "O", "O", "O", "O", "In", "In", "In", "Ga", "Ga", "Ga", "Ga", "Ga", "Ga", "Ga", "Ga", "Ga", "Ga", "Ga", "Ga", "Ga", "Ga", "Ga", "Ga", "Ga", "Ga", "Ga", "Ga", "Ga"], "cell": [[14.995654, 0.0, 0.0], [0.0, 3.086, 0.0], [5.894021, 0.0, 28.149795]], "positions": [[3.142033, 0.0, 1.099389], [6.623407, 0.0, 5.751398], [10.104781, 0.0, 10.403407], [11.150054, 1.543, 1.001883], [14.631428, 1.543, 5.653892], [3.117148, 1.543, 10.305901], [13.490761, 0.0, 0.898264], [1.976481, 0.0, 5.550273], [5.457855, 0.0, 10.202282], [5.839059, 1.543, 1.112277], [9.320433, 1.543, 5.764286], [12.801807, 1.543, 10.416295], [8.206561, 0.0, 1.367981], [11.687935, 0.0, 6.01999], [15.169309, 0.0, 10.671999], [0.807092, 1.543, 1.243858], [4.288466, 1.543, 5.895867], [7.76984, 1.543, 10.547876], [10.180829, 0.0, 3.305724], [13.662203, 0.0, 7.957733], [17.143577, 0.0, 12.609742], [2.678936, 1.543, 3.395482], [6.16031, 1.543, 8.047491], [9.641684, 1.543, 12.6995], [4.987183, 0.0, 3.74044], [8.468557, 0.0, 8.392449], [11.949931, 0.0, 13.044458], [12.719972, 1.543, 3.53993], [16.201346, 1.543, 8.191939], [4.687066, 1.543, 12.843948], [15.339044, 0.0, 3.548273], [3.824764, 0.0, 8.200282], [7.306138, 0.0, 12.852291], [7.333381, 1.543, 3.611368], [10.814755, 1.543, 8.263377], [14.296129, 1.543, 12.915386], [10.901188, 0.0, 28.149594], [8.488541, 0.0, 4.651808], [11.969915, 0.0, 9.303817], [18.705373, 1.543, 28.114584], [1.297072, 1.543, 4.616798], [4.778446, 1.543, 9.268807], [13.459614, 0.0, 4.700338], [16.940988, 0.0, 9.352347], [5.426708, 0.0, 14.004356], [5.666444, 1.543, 4.662001], [9.147818, 1.543, 9.31401], [12.629192, 1.543, 13.966019], [15.066105, 0.0, 1.75174], [3.551825, 0.0, 6.403749], [7.033199, 0.0, 11.055758], [7.412211, 1.543, 1.830253], [10.893585, 1.543, 6.482262], [14.374959, 1.543, 11.134271], [3.407589, 0.0, 2.898583], [6.888963, 0.0, 7.550592], [10.370337, 0.0, 12.202601], [11.069231, 1.543, 2.847713], [14.550605, 1.543, 7.499722], [3.036325, 1.543, 12.151731], [13.650807, 0.0, 15.015421], [17.132658, 0.0, 19.746677], [5.618855, 0.0, 24.477933], [6.351614, 1.543, 14.95399], [9.833465, 1.543, 19.685246], [13.315316, 1.543, 24.416502], [8.728651, 0.0, 14.985467], [12.210502, 0.0, 19.716723], [15.692353, 0.0, 24.447979], [16.324547, 1.543, 15.123724], [4.810744, 1.543, 19.85498], [8.292595, 1.543, 24.586236], [3.891847, 0.0, 15.216218], [7.373698, 0.0, 19.947474], [10.855549, 0.0, 24.67873], [11.226703, 1.543, 15.220454], [14.708554, 1.543, 19.95171], [18.190405, 1.543, 24.682966], [5.743675, 0.0, 17.362955], [9.225526, 0.0, 22.094211], [12.707377, 0.0, 26.825467], [13.021338, 1.543, 17.445911], [16.503189, 1.543, 22.177167], [19.98504, 1.543, 26.908423], [15.500626, 0.0, 17.702183], [18.982477, 0.0, 22.433439], [7.468674, 0.0, 27.164695], [8.20101, 1.543, 17.670305], [11.682861, 1.543, 22.401561], [15.164712, 1.543, 27.132817], [10.581157, 0.0, 17.652711], [14.063008, 0.0, 22.383967], [17.544859, 0.0, 27.115223], [17.95119, 1.543, 17.613439], [6.437387, 1.543, 22.344695], [9.919238, 1.543, 27.075951], [15.573629, 0.0, 13.946788], [4.059826, 0.0, 18.678044], [7.541677, 0.0, 23.4093], [8.075055, 1.543, 13.956239], [11.556906, 1.543, 18.687495], [15.038757, 1.543, 23.418751], [8.858906, 0.0, 18.671099], [12.340757, 0.0, 23.402355], [15.822608, 0.0, 28.133611], [16.175685, 1.543, 18.67676], [19.657536, 1.543, 23.408016], [8.143733, 1.543, 28.139272], [10.392735, 0.0, 15.785457], [13.874586, 0.0, 20.516713], [17.356437, 0.0, 25.247969], [18.020367, 1.543, 15.752827], [6.506564, 1.543, 20.484083], [9.988415, 1.543, 25.215339], [13.852416, 0.0, 16.875275], [17.334267, 0.0, 21.606531], [5.820464, 0.0, 26.337787], [6.583335, 1.543, 16.805877], [10.065186, 1.543, 21.537133], [13.547037, 1.543, 26.268389]]}, "structure_after_relaxing_A": {"symbols": ["O", "O", "O", "O", "O", "O", "O", "O", "O", "O", "O", "O", "O", "O", "O", "O", "O", "O", "O", "O", "O", "O", "O", "O", "O", "O", "O", "O", "O", "O", "O", "O", "O", "O", "O", "O", "In", "In", "In", "Al", "Al", "Al", "In", "In", "In", "Al", "Al", "Al", "Al", "Al", "Al", "Al", "Al", "Al", "Al", "Al", "Al", "Ga", "Ga", "Ga", "O", "O", "O", "O", "O", "O", "O", "O", "O", "O", "O", "O", "O", "O", "O", "O", "O", "O", "O", "O", "O", "O", "O", "O", "O", "O", "O", "O", "O", "O", "O", "O", "O", "O", "O", "O", "In", "In", "In", "Ga", "Ga", "Ga", "Ga", "Ga", "Ga", "Ga", "Ga", "Ga", "Ga", "Ga", "Ga", "Ga", "Ga", "Ga", "Ga", "Ga", "Ga", "Ga", "Ga", "Ga"], "cell": [[14.995654, 0.0, 0.0], [0.0, 3.086, 0.0], [5.894021, 0.0, 28.149795]], "positions": [[3.22644, 0.0, 1.112334], [6.623407, 0.0, 5.751398], [10.103905, 0.0, 10.387818], [10.964262, 1.543, 0.951364], [14.631428, 1.543, 5.653892], [3.112814, 1.543, 10.306329], [13.377754, 0.0, 0.940945], [1.976481, 0.0, 5.550273], [5.445409, 0.0, 10.18553], [5.9736, 1.543, 1.113625], [9.320433, 1.543, 5.764286], [12.792473, 1.543, 10.4121], [8.389456, 0.0, 1.299885], [11.687935, 0.0, 6.01999], [15.170628, 0.0, 10.667143], [0.728005, 1.543, 1.246591], [4.288466, 1.543, 5.895867], [7.767556, 1.543, 10.546628], [10.203376, 0.0, 3.359054], [13.662203, 0.0, 7.957733], [17.160035, 0.0, 12.626315], [2.677343, 1.543, 3.389807], [6.16031, 1.543, 8.047491], [9.691999, 1.543, 12.678677], [4.996335, 0.0, 3.748484], [8.468557, 0.0, 8.392449], [11.96653, 0.0, 13.021044], [12.69937, 1.543, 3.504428], [16.201346, 1.543, 8.191939], [4.710918, 1.543, 12.821196], [15.326903, 0.0, 3.549257], [3.824764, 0.0, 8.200282], [7.265188, 0.0, 12.820902], [7.375972, 1.543, 3.568285], [10.814755, 1.543, 8.263377], [14.3013, 1.543, 12.893303], [11.025012, 0.0, 28.158825], [8.488541, 0.0, 4.651808], [11.971669, 0.0, 9.282404], [18.563652, 1.543, 28.168992], [1.297072, 1.543, 4.616798], [4.767456, 1.543, 9.251519], [13.437666, 0.0, 4.678162], [16.940988, 0.0, 9.352347], [5.42028, 0.0, 14.011519], [5.679218, 1.543, 4.648581], [9.147818, 1.543, 9.31401], [12.633638, 1.543, 13.939162], [14.985236, 0.0, 1.760833], [3.551825, 0.0, 6.403749], [7.015005, 0.0, 11.023131], [7.574285, 1.543, 1.773761], [10.893585, 1.543, 6.482262], [14.37147, 1.543, 11.113595], [3.42076, 0.0, 2.913522], [6.888963, 0.0, 7.550592], [10.403521, 0.0, 12.168731], [11.030263, 1.543, 2.802401], [14.550605, 1.543, 7.499722], [3.055038, 1.543, 12.151072], [13.562001, 0.0, 14.997304], [17.132658, 0.0, 19.746677], [5.619286, 0.0, 24.490561], [6.53327, 1.543, 15.016917], [9.833465, 1.543, 19.685246], [13.320505, 1.543, 24.414788], [8.841221, 0.0, 14.924675], [12.210502, 0.0, 19.716723], [15.70529, 0.0, 24.463019], [16.179768, 1.543, 15.11361], [4.810744, 1.543, 19.85498], [8.302249, 1.543, 24.588274], [3.703703, 0.0, 15.287638], [7.373698, 0.0, 19.947474], [10.853558, 0.0, 24.679516], [11.293398, 1.543, 15.212931], [14.708554, 1.543, 19.95171], [18.186303, 1.543, 24.676374], [5.730035, 0.0, 17.335532], [9.225526, 0.0, 22.094211], [12.697054, 0.0, 26.80935], [13.027497, 1.543, 17.451552], [16.503189, 1.543, 22.177167], [19.933118, 1.543, 26.912726], [15.499318, 0.0, 17.686532], [18.982477, 0.0, 22.433439], [7.450539, 0.0, 27.18976], [8.228332, 1.543, 17.697987], [11.682861, 1.543, 22.401561], [15.152959, 1.543, 27.154553], [10.593029, 0.0, 17.650064], [14.063008, 0.0, 22.383967], [17.587632, 0.0, 27.144462], [17.916316, 1.543, 17.656061], [6.437387, 1.543, 22.344695], [9.91223, 1.543, 27.094334], [15.44761, 0.0, 13.927387], [4.059826, 0.0, 18.678044], [7.539539, 0.0, 23.427265], [8.216256, 1.543, 13.891677], [11.556906, 1.543, 18.687495], [15.050175, 1.543, 23.436029], [8.882744, 0.0, 18.695574], [12.340757, 0.0, 23.402355], [15.833484, 0.0, 28.132058], [16.16263, 1.543, 18.694166], [19.657536, 1.543, 23.408016], [8.136326, 1.543, 28.171769], [10.466202, 0.0, 15.778938], [13.874586, 0.0, 20.516713], [17.375107, 0.0, 25.279176], [17.840974, 1.543, 15.816434], [6.506564, 1.543, 20.484083], [9.99302, 1.543, 25.23406], [13.845205, 0.0, 16.853291], [17.334267, 0.0, 21.606531], [5.790931, 0.0, 26.366794], [6.621862, 1.543, 16.864909], [10.065186, 1.543, 21.537133], [13.537647, 1.543, 26.271452]]}}, "run_times": ["r²SCAN relaxation of a strained layer in the DFT code, 2 runs (20 atoms): 55 to 70 s each on 16 vCPUs (Intel Xeon).", "r²SCAN bands and permittivity of a strained layer in the DFT code, 2 runs (20 atoms): 69 to 94 s each on 16 vCPUs (Intel Xeon).", "r²SCAN, HSE06, dielectric-dependent hybrid and spin–orbit levels of a strained layer in the DFT code, 2 runs (20 atoms): 46 to 138 s each on 16 vCPUs (Intel Xeon).", "r²SCAN relaxation of the superlattice (120 atoms): 67 s on 16 vCPUs (AMD EPYC)."]}